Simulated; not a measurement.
{"formula": "CaWO4", "space_group": "I4_1/a", "property": "the optical frequencies, with the atoms that move in each", "method": {"name": "lattice dynamics at Γ, starting from the crystal as relaxed in MS2", "program": "VASP 6.6.1", "run_in": "MS2", "as_run": ["VASP calculated the vibrations at Γ from displacements in MS2, for the relaxed crystal."], "in_general": "The harmonic frequencies at the zone centre of the primitive cell are calculated in the ground state's own method and magnetic order, for a metal or an insulator. They leave out the longitudinal shift, anharmonicity and the rest of the zone, so they can't show that a crystal is stable. Against 15 or more crystals' measurements, r²SCAN's and HSE06's highest frequency was typically 2 or 3% off, more if soft. Our DFT code gives the force constants, or VASP the forces on displaced atoms, from which our own scripts take them. The scripts impose the crystal's symmetry and the acoustic sum rule, and find the modes."}, "notes": ["VASP calculated the vibrations at Γ from displacements in MS2, for the relaxed crystal."], "values": {"lowest_optical_vibration_at_Γ_in_cm⁻¹": 80, "highest_vibration_at_Γ_without_the_longitudinal_shift_in_cm⁻¹": 924}, "structure": {"origin_choice": 2, "cell": {"a": 5.244, "c": 11.337}, "sites": [["Ca", "4a", 0, 0.25, 0.125], ["W", "4b", 0, 0.25, 0.625], ["O", "16f", 0.1533, 0.0084, 0.7112]], "relaxed_in": "MS2", "starting_structure": "a measured one from the Crystallography Open Database"}, "notes_on_the_results": {"notes": ["Optical vibrations at Γ in cm⁻¹, each with the element that has the largest share of its kinetic energy: 80 (84% W), 116 (×2, 81% W), 140 (×2, 95% O), 174 (60% Ca), 191 (×2, 94% Ca), 196 (×2, 83% Ca), 212 (100% O), 220 (94% Ca), 235 (74% O), 264 (100% O), 271 (×2, 93% O), 301 (×2, 90% O), 327 (100% O), 329 (96% O), 393 (97% O), 399 (×2, 96% O), 429 (97% O), 434 (100% O), 787 (90% O), 797 (×2, 87% O), 801 (×2, 89% O), 840 (87% O), 919 (100% O), 924 (100% O). In a polar crystal these are the transverse frequencies.", "Each element's frequency in cm⁻¹, if one of its atoms moved in every primitive cell, all in step, with the other atoms held, as a root mean square over sites and directions: Ca 197, W 297 and O 527. The root mean square of all the frequencies at Γ, with the three acoustic ones as zero, is 454 cm⁻¹."]}, "run_times": {"this_calculation": ["VASP, MS2 forces in one displaced cell for Γ phonons, 10 runs (12 atoms, 75 k-points): 1.8 to 5.4 min each on 16 vCPUs, summing to 28 min."]}}